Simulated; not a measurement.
{"formula": "ErI2Br", "space_group": "C2/m", "property": "band gap", "method": {"name": "HSE06, without phonons or spin–orbit coupling, but for the values that name the coupling", "program": "our DFT code", "known_error": "In our tests on six semiconductors with 4f electrons in the core, HSE06's gap was narrower than the measured one, mostly an edge of absorption, by 0.35 eV on average and by up to 0.6."}, "notes": ["Real 4f levels can lie within the gap, and absorb light below it.", "Coordinates of k are in the reciprocal axes of the conventional cell.", "The remaining notes are on the crystal's structure and ground state.", "Er is calculated as trivalent, with its 4f electrons held in the core, so their moment and levels are left out. Its PAW file is pslibrary's, regenerated with an added f projector that was set by agreement with VASP.", "The ground state's values with spin–orbit coupling are our DFT code's without it, plus the changes that VASP finds in r²SCAN, since our DFT code can't add it with our PAW files that hold 4f electrons in the core."], "caution": "The crystal's structure or ground state is in some doubt; see the notes after the results.", "structure": {"cell": {"a": 7.39, "b": 12.429, "c": 7.287, "beta": 108.99}, "sites": [["Er", "4g", 0, 0.1628, 0], ["I", "8j", 0.2489, 0.1691, 0.7485], ["Br", "4i", 0.2142, 0, 0.2295]], "relaxed_in": "r²SCAN+rVV10", "starting_structure": "a calculated one, made by putting other elements into a structure from the Materials Project or the Crystallography Open Database and relaxing it with the learned potential PET-OMat"}, "values": {"band_gap_eV": 3.74, "gap_type": "indirect", "valence_top_at": "zone-boundary point k = (0, 1, 0)", "conduction_bottom_at": "zone-boundary point k = (0.5, 0.5, −0.5)", "least_direct_gap_eV": 3.79, "least_direct_gap_at": "zone-boundary point k = (0, 1, 0)", "band_gap_with_spin_orbit_eV": 3.6, "least_direct_gap_with_spin_orbit_eV": 3.65}, "ground_state": {"method": "r²SCAN+rVV10", "program": "our DFT code", "energy_above_hull_meV_per_atom": 9, "band_gap_eV": 3.16, "band_gap_with_spin_orbit_eV": 3.02, "magnetic_order_without_4f_moments": "none"}, "notes_on_the_results": {"notes": ["The gap with spin–orbit coupling is HSE06's, less the 0.14 eV that the coupling takes from the gap in VASP's r²SCAN on this structure. That is only an estimate, and may be too wide, since VASP's band edges weren't searched for. The least direct gap with it is estimated in the same way. The coupling can't be added in our DFT code, since our PAW files with 4f electrons in the core are only scalar-relativistic.", "The remaining notes are on the crystal's structure and ground state.", "The ground state's band edges weren't searched for again with spin–orbit coupling, so its gap with that may be too wide."]}, "run_times": {"this_property": ["Our DFT code, HSE06 single point with band energies (8 atoms, 3×3×3 k-mesh, bands at 5 k-points): 61 s on 16 vCPUs (Intel Xeon)."]}}